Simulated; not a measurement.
{"material": "amorphous Ta₈₈Si₁₂ oxide", "family": "amorphous high-κ oxides", "design": {"base": "Ta", "second": "Si", "second_percent": 12, "third": null, "third_percent": 0, "fourth": null, "fourth_percent": 0, "nitrogen": 0}, "nominal_atomic_percent": {"O": 70.93, "Si": 3.49, "Ta": 25.58}, "method": "One cell of this glass, which learned potentials quenched from the melt and DFT then relaxed. One cell's values scatter about the glass's. Springs kept the hot anions from pairing. So fast a quench leaves more disorder than a real glass has, and the composition may really crystallise or unmix. VASP then calculated the cells in r²SCAN+rVV10 at one k-point, without spin. A cell counts as relaxed if no force is over 0.15 eV/Å. A learned potential proposes how the ions follow a strain or a field, and directions in which it slides are pinned. That can leave one cell's modulus a fifth too high. The moduli are Voigt's averages, an upper bound. Neighbours are counted within 1.32 times the cation's usual distance to its three nearest anions, and their means are over the cations. The mean bond length averages each kind of bond's median. The formation energy is from the elements' crystals and molecules, whose runs had their own cutoff and k-meshes, with no correction. The electrons' responses are plain r²SCAN's. The spectrum is of independent electrons on a finer mesh, with the empty bands raised by HSE06's shift. Tauc's line is fitted where α is 30,000 to 200,000 per cm, and no gap is given where it ends well below the cells' lowest transitions. The index is at 633 nm, from ε∞ in a finite field, with that spectrum's dispersion.", "check_against_measurements": {"summary": "Against measurements on dense films and bulk glasses of oxides and oxynitrides, this method's mean error, and its root-mean-square error in a change, were: density 1% low and 5% (45 cases); Young's modulus 18% low and 21% (29 cases); index 1% high and 3% (34 cases); dielectric constant κ 3% low and 37% (76 cases); Tauc gap 13% low and 23% (31 cases, and 1 with no value). Over amorphous materials of all sorts, they were 1% high and 2% for 50 bond lengths, and 1% high and 13% for 53 coordination numbers. No formation energy or thermal conductivity was compared.", "properties": {"density": {"bar": "met", "least_change_taken_as_resolved": "12%"}, "Young's modulus": {"bar": "missed, with an error in a change of 21% (23% among films), against a bar of 11% and 64% for predicting no change", "least_change_taken_as_resolved": "26%"}, "refractive index": {"bar": "missed, with an error in a change of 4.1% among films, against a bar of 3.5% and 19% for predicting no change", "least_change_taken_as_resolved": "7%"}, "dielectric constant κ": {"bar": "missed, with an error in a change of 37% (45% among films), against a bar of 15% and 90% for predicting no change", "least_change_taken_as_resolved": "57%"}, "Tauc gap": {"bar": "missed, with an error in a change of 23%, against a bar of 9% and 39% for predicting no change", "least_change_taken_as_resolved": "26%"}, "mean bond length": {"bar": "missed, with an error in a change of 2.7% among films, against a bar of 2% and 22% for predicting no change", "least_change_taken_as_resolved": "4%"}, "mean coordination number": {"bar": "missed, with an error in a change of 13% (15% among films), against a bar of 10% and 69% for predicting no change", "least_change_taken_as_resolved": "17%"}}}, "atoms_in_the_cell": {"O": 73, "Si": 4, "Ta": 26}, "density_g_per_cm3": 6.645, "youngs_modulus_gpa": 78.125, "mean_coordination": 5.2, "mean_bond_length_angstrom": 1.907, "formation_energy_ev_per_atom": -3.012, "bulk_modulus_gpa": 49.814, "shear_modulus_gpa": 31.537, "failures": [], "structure_from_the_learned_potential": {"cubic_cell_side_angstrom": 11.483, "positions_angstrom": {"O": [[10.515, 0.758, 0.933], [8.325, 0.789, 2.748], [4.014, 0.858, 8.577], [8.62, 5.992, 9.279], [4.304, 10.637, 2.06], [5.579, 0.886, 6.319], [0.991, 9.619, 0.617], [8.422, 5.426, 3.801], [6.561, 8.1, 6.675], [11.423, 7.096, 5.341], [4.696, 4.142, 9.258], [8.728, 2.56, 4.721], [4.908, 10.118, 7.712], [2.536, 7.405, 4.381], [7.127, 6.619, 1.545], [1.064, 7.05, 7.681], [8.688, 10.123, 11.148], [9.637, 10.062, 2.534], [11.022, 5.137, 9.647], [9.716, 7.78, 1.124], [0.25, 3.372, 0.286], [7.34, 3.936, 10.652], [4.843, 9.892, 4.816], [9.476, 5.118, 0.751], [5.045, 6.07, 11.332], [0.632, 0.801, 6.164], [1.939, 10.278, 3.233], [10.693, 3.208, 2.54], [1.855, 4.602, 9.444], [2.016, 5.558, 2.64], [5.709, 8.397, 2.884], [0.033, 7.923, 10.229], [0.779, 7.842, 2.478], [6.132, 10.991, 9.918], [7.664, 1.222, 0.248], [3.08, 4.301, 0.4], [7.765, 3.701, 6.957], [9.733, 9.872, 5.319], [5.056, 3.027, 1.686], [9.928, 3.004, 9.923], [5.465, 8.603, 0.198], [6.448, 2.102, 8.616], [1.668, 3.246, 2.306], [8.742, 6.631, 6.452], [7.536, 3.307, 1.899], [1.94, 0.802, 1.339], [6.95, 10.387, 1.428], [9.121, 7.791, 3.748], [5.866, 0.927, 3.674], [4.766, 3.34, 6.597], [3.56, 3.241, 4.053], [1.381, 9.694, 5.833], [9.764, 1.961, 6.929], [9.183, 8.622, 7.962], [0.384, 0.851, 3.59], [6.354, 5.747, 7.931], [0.415, 2.163, 8.353], [10.75, 5.755, 3.017], [4.607, 5.628, 2.531], [10.128, 4.408, 5.841], [2.729, 6.859, 10.02], [7.638, 11.023, 7.491], [3.182, 0.777, 4.922], [1.966, 2.039, 10.34], [3.248, 10.8, 11.028], [10.584, 11.243, 7.937], [3.276, 7.827, 1.774], [7.087, 8.298, 9.504], [4.983, 1.861, 11.026], [7.511, 9.964, 4.101], [0.592, 6.116, 0.463], [6.143, 3.259, 4.481], [3.406, 7.85, 6.727]], "Si": [[11.124, 1.208, 7.343], [2.208, 7.182, 2.815], [9.073, 3.197, 6.163], [9.009, 9.425, 3.89]], "Ta": [[6.556, 2.663, 0.336], [9.248, 10.205, 7.132], [5.858, 10.291, 3.107], [7.409, 2.279, 3.452], [3.625, 4.029, 2.332], [8.876, 11.286, 1.217], [9.784, 6.101, 5.037], [0.286, 1.774, 1.979], [3.691, 5.222, 10.417], [0.027, 7.975, 0.72], [0.489, 3.28, 9.888], [0.952, 6.511, 9.441], [2.502, 10.53, 1.399], [6.013, 3.825, 7.848], [1.588, 11.38, 4.76], [9.159, 4.617, 10.431], [0.342, 4.701, 1.862], [5.892, 0.355, 8.083], [5.193, 7.204, 1.506], [8.821, 6.353, 2.181], [4.921, 8.908, 6.378], [3.493, 1.009, 10.322], [6.84, 9.605, 10.882], [7.649, 7.137, 8.05], [1.584, 7.865, 5.958], [4.757, 2.079, 5.021]]}}, "structure_relaxed_by_dft": {"cubic_cell_side_angstrom": 11.436, "positions_angstrom": {"O": [[10.481, 0.746, 0.876], [8.236, 0.802, 2.709], [3.978, 0.846, 8.587], [8.587, 5.984, 9.246], [4.324, 10.63, 2.038], [5.551, 0.883, 6.309], [0.914, 9.623, 0.633], [8.38, 5.378, 3.811], [6.581, 8.098, 6.622], [11.435, 7.018, 5.302], [4.687, 4.125, 9.244], [8.7, 2.577, 4.656], [4.879, 10.056, 7.697], [2.554, 7.405, 4.34], [7.068, 6.608, 1.57], [1.067, 7.027, 7.682], [8.662, 10.093, 11.076], [9.625, 10.041, 2.534], [10.963, 5.107, 9.582], [9.601, 7.746, 1.124], [0.29, 3.356, 0.272], [7.298, 3.912, 10.533], [4.827, 9.898, 4.809], [9.433, 5.078, 0.732], [5.039, 6.03, 11.327], [0.596, 0.771, 6.076], [1.978, 10.17, 3.217], [10.673, 3.16, 2.504], [1.858, 4.593, 9.427], [1.996, 5.555, 2.611], [5.653, 8.391, 2.905], [11.426, 7.94, 10.179], [0.715, 7.811, 2.463], [6.058, 10.969, 9.927], [7.6, 1.216, 0.232], [3.062, 4.276, 0.418], [7.744, 3.678, 6.926], [9.72, 9.849, 5.326], [5.06, 3.031, 1.734], [9.903, 2.954, 9.859], [5.401, 8.576, 0.195], [6.427, 2.087, 8.625], [1.681, 3.22, 2.313], [8.753, 6.609, 6.452], [7.527, 3.345, 1.821], [2.005, 0.756, 1.279], [6.949, 10.303, 1.427], [9.109, 7.744, 3.757], [5.832, 0.946, 3.672], [4.74, 3.34, 6.598], [3.533, 3.281, 4.088], [1.417, 9.639, 5.835], [9.689, 1.889, 6.858], [9.174, 8.6, 7.971], [0.4, 0.777, 3.493], [6.331, 5.742, 7.896], [0.436, 2.261, 8.179], [10.695, 5.715, 2.988], [4.549, 5.659, 2.568], [10.118, 4.373, 5.831], [2.719, 6.861, 10.02], [7.606, 10.98, 7.518], [3.167, 0.786, 4.886], [1.856, 1.923, 10.253], [3.236, 10.622, 10.946], [10.593, 11.219, 7.973], [3.209, 7.877, 1.729], [7.043, 8.283, 9.46], [4.88, 1.835, 11.047], [7.503, 9.917, 4.099], [0.578, 6.121, 0.425], [6.118, 3.277, 4.469], [3.444, 7.745, 6.702]], "Si": [[11.084, 1.202, 7.283], [2.165, 7.191, 2.79], [9.044, 3.169, 6.117], [9.009, 9.384, 3.897]], "Ta": [[6.495, 2.662, 0.297], [9.24, 10.191, 7.15], [5.854, 10.298, 3.131], [7.366, 2.333, 3.395], [3.597, 4.031, 2.354], [8.84, 11.238, 1.201], [9.775, 6.07, 5.023], [0.326, 1.737, 1.904], [3.676, 5.212, 10.391], [11.396, 7.982, 0.707], [0.486, 3.253, 9.8], [0.937, 6.502, 9.45], [2.535, 10.401, 1.371], [6.009, 3.818, 7.841], [1.593, 11.3, 4.716], [9.119, 4.579, 10.362], [0.346, 4.67, 1.833], [5.856, 0.344, 8.079], [5.157, 7.199, 1.531], [8.768, 6.297, 2.179], [4.917, 8.86, 6.344], [3.422, 0.931, 10.33], [6.795, 9.573, 10.854], [7.638, 7.133, 8.015], [1.621, 7.807, 5.955], [4.733, 2.087, 5.026]]}}, "run_times": ["melt and quench on the learned potential PET-MAD-S 1.6, 3 runs (100 atoms): 4,510 to 5,282 s each on 4 vCPUs (AMD EPYC, Intel Xeon).", "r²SCAN+rVV10 relaxation in VASP, 6 runs (100 to 103 atoms): 357 to 2,614 s each on 16 vCPUs (AMD EPYC, Intel Xeon).", "r²SCAN response to a field in VASP, 4 runs (100 to 103 atoms): 1,114 to 2,013 s each on 16 vCPUs (AMD EPYC, Intel Xeon).", "r²SCAN response to a field in VASP (again, by damped steps, as the Born charges had missed their sum rule), 2 runs (100 atoms): 4,191 to 5,110 s each on 16 vCPUs (AMD EPYC).", "r²SCAN+rVV10 force constants in VASP, 4 runs (100 to 103 atoms): 669 to 755 s each on 16 vCPUs (AMD EPYC).", "r²SCAN+rVV10 elastic constants in VASP, 6 runs (100 to 103 atoms): 776 to 1,667 s each on 16 vCPUs (AMD EPYC, Intel Xeon).", "HSE06 levels in VASP, 4 runs (100 to 103 atoms): 207 to 348 s each on 16 vCPUs (AMD EPYC, Intel Xeon).", "r²SCAN optical spectrum in VASP, 4 runs (100 to 103 atoms): 574 to 977 s each on 16 vCPUs (AMD EPYC, Intel Xeon).", "melt and quench on the learned potential PET-MAD-S 1.6 (with VASP's single points, to correct its pressure), 3 runs (103 atoms): 5,629 to 8,581 s each on 4 vCPUs (AMD EPYC)."]}